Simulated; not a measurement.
{"formula": "CuVO3", "space_group": "R-3", "property": "infrared spectrum", "method": {"name": "r²SCAN, from the harmonic vibrations at Γ and the Born charges", "program": "dft", "known_error": "In our tests of r²SCAN on 200 measured infrared and Raman lines of 41 crystals, half of the frequencies were within 1.6% and nine in ten within 7%, soft ones worst, but no intensity was compared with a measurement."}, "notes": ["By symmetry, the optical modes are 5Ag + 5Eg, seen in Raman spectra alone; and 4Au + 4Eu, seen in infrared spectra alone.", "The lines are at their harmonic, transverse frequencies. Stability away from Γ wasn't calculated. Only some are described one by one, mostly the strongest. Intensities are areas, averaged over directions and for a mole of the formula as it's written. A relative one has the largest as 100, and is null where symmetry forbids the line. Brackets give the direction of the field that is absorbed. Only the main shares of the kinetic energy are given. A line with no motion named may still stretch bonds.", "The remaining notes are on the crystal's structure and ground state.", "r²SCAN puts Cu's and Ag's filled d levels too high, so such a compound's gap is typically 0.8 to 1.5 eV too narrow, and can close."], "values": {"infrared_active_lines": 8, "strongest_line_cm-1": 581, "its_intensity_km_per_mol": 2687, "total_intensity_km_per_mol": 6254, "highest_polar_longitudinal_frequency_cm-1": 711, "lines": [{"frequency_cm-1": 122, "symmetry": "Ag", "relative_intensity": null, "raman_active": true, "kinetic_energy": "Cu 98%"}, {"frequency_cm-1": 171, "symmetry": "Eu (⊥ c)", "relative_intensity": 6, "raman_active": false, "kinetic_energy": "Cu 55%, V 24%, O 21%"}, {"frequency_cm-1": 250, "symmetry": "Eu (⊥ c)", "relative_intensity": 79, "raman_active": false, "kinetic_energy": "O 75%, V 20%", "motion": "stretches V–O"}, {"frequency_cm-1": 408, "symmetry": "Eu (⊥ c)", "relative_intensity": 33, "raman_active": false, "kinetic_energy": "O 96%"}, {"frequency_cm-1": 506, "symmetry": "Au (∥ c)", "relative_intensity": 13, "raman_active": false, "kinetic_energy": "O 66%, V 33%", "motion": "stretches V–O"}, {"frequency_cm-1": 581, "symmetry": "Eu (⊥ c)", "relative_intensity": 100, "raman_active": false, "kinetic_energy": "O 79%, V 21%", "motion": "stretches V–O"}, {"frequency_cm-1": 711, "symmetry": "Au (∥ c)", "relative_intensity": 0, "raman_active": false, "kinetic_energy": "O 90%", "motion": "stretches V–O"}], "all_absorbing_lines_cm-1": [169, 171, 250, 359, 408, 506, 581, 711], "their_relative_intensities": [1, 6, 79, 1, 33, 13, 100, 0]}, "structure": {"cell": {"a": 4.929, "c": 14.057}, "sites": [["Cu", "6c", 0, 0, 0.1415], ["V", "6c", 0, 0, 0.3552], ["O", "18f", 0.0078, 0.37, 0.9237]], "relaxed_in": "r²SCAN", "starting_structure": "a calculated one from the Materials Project"}, "ground_state": {"method": "r²SCAN", "program": "dft", "energy_above_hull_meV_per_atom": 0, "magnetic_order": "none"}, "notes_on_the_results": {"notes": ["The Born charges, as means over directions and each element's atoms, are 0.67 for Cu, 5.70 for V and −2.12 for O."]}, "run_times": {"this_property": ["r²SCAN DFPT Γ-point phonons, permittivity and Born charges with their ground state (10 atoms, 432 k-points, 576-point k-mesh for the field's response in a reduced basis): 12 min on 16 vCPUs (Intel Xeon)."]}}